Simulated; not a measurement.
{"formula": "MnGeS3", "space_group": "P2_1/c", "property": "altermagnetism and spin splitting", "method": {"name": "r²SCAN+rVV10", "program": "dft", "known_error": "Its classing of a given order agreed with a second analysis for all 137 antiferromagnets in our tests, so it is as sure as the calculated order and structure."}, "notes": ["The remaining notes are on the crystal's structure and ground state.", "A non-collinear magnetic order, of which none was calculated, may be lower.", "Without a U, the gap in r²SCAN+rVV10 of a compound with moments on an open d shell can be several times too narrow.", "r²SCAN+rVV10 can choose the wrong magnetic order, or give one to a crystal that really has none."], "caution": "The crystal's structure or ground state is in some doubt; see the notes after the results.", "values": {"is_altermagnet": false, "largest_spin_moment_within_a_sphere_μB": 4.2, "best_other_order_less_best_altermagnet_meV_per_magnetic_atom": -31}, "structure": {"cell": {"a": 8.57, "b": 8.349, "c": 6.698, "beta": 93.41}, "sites": [["Mn", "4e", 0.011, 0.066, 0.2147], ["Ge", "4e", 0.3041, 0.6971, 0.4934], ["S", "4e", 0.0816, 0.6631, 0.9577], ["S", "4e", 0.2148, 0.0532, 0.9764], ["S", "4e", 0.4651, 0.7544, 0.7534]], "relaxed_in": "r²SCAN+rVV10", "starting_structure": "a calculated one from the Open Quantum Materials Database"}, "ground_state": {"method": "r²SCAN+rVV10", "program": "dft", "energy_above_hull_meV_per_atom": 62, "magnetic_order": "antiferromagnetic"}, "notes_on_the_results": {"notes": ["In the calculated order, spins are opposed in all of the Mn–Mn pairs at 3.07 Å and in all at 3.99 Å. The real crystal's pattern can be another.", "It isn't an altermagnet, since a translation takes one spin's atoms to the other's, which makes the two spins' bands the same at every k-point. Of the orders that were searched, the best altermagnet lies 31 meV per Mn higher. That compares the best order of each sort on the structure and k-points of the search's rougher runs, and so leaves out what each gains by relaxing.", "The remaining notes are on the crystal's structure and ground state.", "The crystal's relaxation moved far from the starting structure."]}}